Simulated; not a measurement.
{"formula": "Ca2BiVO6", "space_group": "Cmc2_1", "property": "band gap", "method": {"name": "HSE06, without phonons or spin–orbit coupling, but for the values that name the coupling", "program": "dft"}, "notes": ["HSE06's band edges were sought on its k-mesh, at points where the ground state's bands lie at or near their edges, and where its own levels pointed to a narrower gap. So a place that symmetry doesn't fix is usually taken from those bands, and is only rough.", "The change that spin–orbit coupling makes to the gap is from HSE06 made self-consistent with it.", "Coordinates of k are in the reciprocal axes of the conventional cell."], "values": {"band_gap_eV": 4.2, "gap_type": "indirect, but nearly direct", "valence_top_at": "near k = (0, 0.78, 0)", "conduction_bottom_at": "near k = (0.48, 0.52, 0.33)", "least_direct_gap_eV": 4.22, "least_direct_gap_at": "zone-boundary point k = (0.5, 0.5, 0)", "band_gap_with_spin_orbit_eV": 4.03, "least_direct_gap_with_spin_orbit_eV": 4.05}, "structure": {"cell": {"a": 8.877, "b": 11.937, "c": 5.545}, "sites": [["Ca", "8b", 0.1965, 0.1064, 0], ["Bi", "4a", 0, 0.4099, 0.0139], ["V", "4a", 0, 0.1836, 0.4523], ["O", "4a", 0, 0.0534, 0.3216], ["O", "4a", 0, 0.1825, 0.7621], ["O", "8b", 0.1525, 0.496, 0.7532], ["O", "8b", 0.1559, 0.2475, 0.3343]], "relaxed_in": "r²SCAN", "starting_structure": "a calculated one from the Materials Project"}, "ground_state": {"method": "r²SCAN", "program": "dft", "energy_above_hull_meV_per_atom": 0, "band_gap_eV": 3.25, "band_gap_with_spin_orbit_eV": 3.24, "magnetic_order": "none"}, "notes_on_the_results": {"on_the_method": {"known_error": "In our tests on 35 oxides of early transition metals to which it gave over 4 eV, HSE06's gap was always wider than the measured one, mostly an edge of absorption, by 1.0 eV on average."}}, "run_times": {"this_property": ["HSE06 single point with band energies, 2 runs (20 atoms, bands at 4 k-points): 42 s (36 k-points) and 56 s (3×3×3 k-mesh) on 16 vCPUs.", "HSE06+SOC single point with band energies (20 atoms, 3×3×3 k-mesh, bands at 4 k-points): 2.4 min on 32 vCPUs (AMD EPYC).", "Together these used 1.7 vCPU-hours."]}}